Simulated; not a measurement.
{"formula": "Mg2V2O7", "space_group": "P-1", "property": "orbital make-up of the electronic states", "method": {"name": "r²SCAN, with Löwdin's projections of the states", "program": "our DFT code", "known_error": "In our tests on 61 crystals, our DFT code and VASP agreed within 0.05 eV on a centre and 1 point on a share nine times in ten, but another choice of orbitals often changes a share by 10 to 60% of itself, and typically moves a centre by 0.1 eV, or by 0.3 for an early metal's d and 0.7 for a metal's p."}, "notes": ["Our DFT code projects the states on free atoms' orbitals, made orthogonal by Löwdin's method, and our own script averages over energy, so counts and shares are approximate.", "A shell's centre is the mean energy of the middle 80% of its filled states, over all its element's atoms, and its marks are the means around their 10% and 90% points. Its count includes its share of the bonds, so a formally empty shell has one too.", "What a shell has below the lowest energy that is counted, as in the 2s bands of N, O and F, is left out, so its count can be short.", "Energies are from the valence-band top, and states are counted down to −12 eV. A shell may have gaps between its marks, so its centre is a mean and needn't be a level. Weight in a distant band can pull a mark far out, and the centre too.", "The shares of the highest filled and the lowest empty state are means over any states that are degenerate with them. Those within 0.3 eV can differ, since a flatter band nearby can outweigh that state.", "The rest of the states lies in shells that aren't named, such as most elements' outer s, or in no orbital, as between the atoms. Most metals' empty p shells aren't projected on, so their neighbours' counts and shares take in part of that weight.", "The remaining notes are on the crystal's structure and ground state.", "A real form can lie above another if it is made at high pressure or temperature. DFT can also misrank two forms, as r²SCAN puts rutile above anatase, and hcp Co above bcc.", "In our tests on thirteen oxides of pentavalent V, the gap in r²SCAN was from 13% narrower than the measured one to 30% wider, and more often wider."], "structure": {"cell": {"a": 4.93, "b": 5.406, "c": 10.592, "alpha": 101.01, "beta": 102.39, "gamma": 98.56}, "sites": [["Mg", "2i", 0.012, 0.2896, 0.084], ["Mg", "2i", 0.074, 0.2869, 0.5832], ["V", "2i", 0.3575, 0.2906, 0.8634], ["V", "2i", 0.4621, 0.1523, 0.3598], ["O", "2i", 0.1323, 0.4598, 0.7862], ["O", "2i", 0.1925, 0.0783, 0.9329], ["O", "2i", 0.2094, 0.0543, 0.4378], ["O", "2i", 0.2642, 0.6148, 0.5402], ["O", "2i", 0.2929, 0.5812, 0.0448], ["O", "2i", 0.3172, 0.2636, 0.2344], ["O", "2i", 0.3982, 0.1195, 0.7095]], "relaxed_in": "r²SCAN", "starting_structure": "a measured one from the Crystallography Open Database"}, "values": {"filled_shells": {"V 3d": {"electrons_per_atom": 2.9, "centre_eV": -3.14, "lower_mark_eV": -4.4, "upper_mark_eV": -1.6}, "O 2p": {"electrons_per_atom": 5.0, "centre_eV": -2.06, "lower_mark_eV": -4.0, "upper_mark_eV": -0.4}}, "shares_within_0.3_eV_of_the_valence_band_top_percent": {"O 2p": 97, "V 3d": 2, "the rest": 2}, "shares_within_0.3_eV_of_the_conduction_band_bottom_percent": {"V 3d": 74, "O 2p": 22, "the rest": 4}, "shares_of_the_highest_filled_state_percent": {"O 2p": 98, "V 3d": 1, "the rest": 1}, "shares_of_the_lowest_empty_state_percent": {"V 3d": 76, "O 2p": 19, "the rest": 5}}, "ground_state": {"method": "r²SCAN", "program": "our DFT code", "energy_above_hull_meV_per_atom": 9, "magnetic_order": "none"}, "notes_on_the_results": {"notes": ["The remaining notes are on the crystal's structure and ground state.", "The crystal lies 9 meV per atom above another structure of this formula, a measured one (COD 9009746) in space group P2_1/c."]}, "run_times": {"this_property": ["Our DFT code, r²SCAN single point with density of states (22 atoms, 90 k-points, 792-point k-mesh for the density of states): 1.9 min on 16 vCPUs (Intel Xeon)."]}}